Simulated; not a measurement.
{"formula": "Ti2Ru3Ge", "space_group": "Cmmm", "property": "orbital make-up of the electronic states", "method": {"name": "r²SCAN, with Löwdin's projections of the states", "program": "our DFT code", "known_error": "In our tests on 61 crystals, our DFT code and VASP agreed within 0.05 eV on a centre and 1 point on a share nine times in ten, but another choice of orbitals often changes a share by 10 to 60% of itself, and typically moves a centre by 0.1 eV, or by 0.3 for an early metal's d and 0.7 for a metal's p."}, "notes": ["Our DFT code projects the states on free atoms' orbitals, made orthogonal by Löwdin's method, and our own script averages over energy, so counts and shares are approximate.", "A shell's centre is the mean energy of the middle 80% of its filled states, over all its element's atoms, and its marks are the means around their 10% and 90% points. Its count includes its share of the bonds, so a formally empty shell has one too.", "Energies are from the Fermi level, and states are counted down to −12 eV, or −17 for Ti 3d, Ge 4s and Ge 4p. A shell may have gaps between its marks, so its centre is a mean and needn't be a level. Weight in a distant band can pull a mark far out, and the centre too.", "Densities of states are of both spins, and are converged to about 5%, except beside narrow peaks and in dips. Those at the Fermi level are averaged over about 0.1 eV, so beside a steep edge they take in its tail.", "The rest of the states lies in shells that aren't named, such as most elements' outer s, or in no orbital, as between the atoms. Most metals' empty p shells aren't projected on, so their neighbours' counts and shares take in part of that weight."], "values": {"filled_shells": {"Ti 3d": {"electrons_per_atom": 2.7, "centre_eV": -2.97, "lower_mark_eV": -4.9, "upper_mark_eV": -1.1}, "Ru 4d": {"electrons_per_atom": 7.4, "centre_eV": -3.11, "lower_mark_eV": -5.1, "upper_mark_eV": -1.4}, "Ge 4s": {"electrons_per_atom": 1.3, "centre_eV": -10.26, "lower_mark_eV": -11.5, "upper_mark_eV": -5.7}, "Ge 4p": {"electrons_per_atom": 2.8, "centre_eV": -4.74, "lower_mark_eV": -6.7, "upper_mark_eV": -1.8}}, "states_at_the_fermi_level_per_eV_per_atom": 0.11, "mean_states_per_eV_per_atom_in_ranges_from_the_fermi_level": {"−1.5 to 0 eV": 0.46, "−0.3 to 0 eV": 0.096, "0 to 0.3 eV": 0.11, "0 to 1.5 eV": 1.1}, "shares_at_the_fermi_level_percent": {"Ti 3d": 59, "Ru 4d": 22, "Ge 4p": 3, "Ge 4s": 1, "the rest": 15}, "states_at_the_fermi_level_per_eV_per_atom_of_its_element": {"Ti 3d": 0.19, "Ru 4d": 0.049, "Ge 4s": 0.005, "Ge 4p": 0.019}}, "structure": {"cell": {"a": 4.26, "b": 12.854, "c": 3.077}, "sites": [["Ti", "4i", 0, 0.336, 0], ["Ru", "2c", 0.5, 0, 0.5], ["Ru", "4j", 0, 0.1664, 0.5], ["Ge", "2a", 0, 0, 0]], "relaxed_in": "r²SCAN", "starting_structure": "a calculated one from the Alexandria database"}, "ground_state": {"method": "r²SCAN", "program": "our DFT code", "energy_above_hull_meV_per_atom": 60, "magnetic_order": "none"}, "notes_on_the_results": {"notes": ["Within 1.5 eV of the Fermi level the density of states, per eV and atom and averaged over about 0.1 eV, is highest (2.05) at +1.05 eV. Within 1.5 eV of the Fermi level it is lowest (0.090) at −0.15 eV."]}, "run_times": {"this_property": ["Our DFT code, r²SCAN single point with density of states (6 atoms, 972 k-points, 5,376-point k-mesh for the density of states): 21 s on 16 vCPUs (AMD EPYC)."]}}